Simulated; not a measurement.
{"material": "amorphous Y₀.₈Zr₀.₂O₁.₁₆N₀.₂₉ on 4H-SiC", "family": "amorphous insulators on GaN and silicon carbide", "design": {"channel": "4H-SiC", "host": "Y", "guest": "Zr", "share": 0.2, "nitrogen": 0.2}, "what": "one cell of amorphous Y₀.₈Zr₀.₂O₁.₁₆N₀.₂₉", "formula": "Y32Zr8N12O46", "method": "Quenched from the melt with the learned potential PET-MAD, which also gave the vibrations, and relaxed with its cell in r²SCAN (our DFT code). The gap with vibrations is from one snapshot, so its difference from the gap at rest is noisy. A gap is at Γ. It passes over one filled level for every 20 anions, and up to as many empty ones that are spread over fewer than ten atoms. The optical permittivity is from r²SCAN in VASP.", "check_against_measurements": {"summary": "Barriers for holes were compared with 18 photoemission values from three groups, mostly of simple oxides on GaN. A change of insulator within one group's values was 0.63 eV off, against 1.03 eV for predicting no change, but among the metal oxides alone it was hardly better than predicting no change. Barriers for electrons failed the same check (1.6 eV off, no better than no change), and oxynitrides, the interface's own dipole and the other properties are unchecked.", "properties": {"barrier for holes": {"bar": "missed, with an error in a change of 0.63 eV, where 0.5 was allowed and predicting no change gives 1.03", "least_change_taken_as_resolved": "0.65 eV"}}, "failed": {"barrier for electrons": "an error in a change of 1.63 eV, against a bar of 0.50 and 1.60 for predicting no change"}}, "known_limit": "Against 12 measured cases on GaN and SiC, ten of this method's conduction edges were within about 0.8 eV, as often high as low. MgO's was about 3 eV too low, and that of an oxide of Al and Ti 1.5 eV too high. So a change in the barrier for electrons between insulators was no better than predicting none.", "caveats": ["By our own rule, a cell is partly crystallised if its cations' strongest Bragg peak is over half a perfect crystal's. Glassy ones have 0.15 to 0.4 of it, and some lie between.", "The hybrid's gaps of these glasses can miss those of real films by about 2 eV either way. Silica's is 9.9 eV against a measured 8.9 (Afanas'ev and Stesmans, 2000), and MgO's barriers on GaN are 2.3 eV for holes and 0.1 for electrons, against a measured 1.2 and 2.8 (Supardan and colleagues, 2019)."], "quench_ps": 14.1, "partly_crystallised": false, "density_g_cm3": 5.012, "optical_permittivity_zz": 4.481, "gap_ev": {"r2scan": 2.875, "hse06": 3.69, "dielectric_dependent_pbe0": 4.219, "dielectric_dependent_pbe0_with_vibrations": 4.006}, "cations": {"Y": {"anions_around": 6.094, "median_bond_angstrom": 2.303}, "Zr": {"anions_around": 5.5, "median_bond_angstrom": 2.131}}, "largest_force_left_ev_angstrom": 0.045, "structure_from_learned_potential": {"lattice_angstrom": [[11.442, 0.0, 0.0], [0.0, 11.442, 0.0], [0.0, 0.0, 11.442]], "sites_fractional": [["Y", 0.6042, 0.6489, 0.9464], ["O", 0.6159, 0.9305, 0.5518], ["N", 0.2201, 0.7222, 0.9459], ["Zr", 0.3301, 0.4315, 0.8294], ["Y", 0.8356, 0.5648, 0.4461], ["Y", 0.2225, 0.0837, 0.2618], ["Y", 0.1158, 0.039, 0.8273], ["Y", 0.5032, 0.0432, 0.4431], ["O", 0.0002, 0.7178, 0.755], ["N", 0.3338, 0.4296, 0.1804], ["O", 0.7526, 0.6404, 0.8186], ["Y", 0.6442, 0.9528, 0.9182], ["N", 0.2854, 0.9563, 0.1059], ["Zr", 0.8814, 0.7825, 0.8746], ["N", 0.9581, 0.6562, 0.9822], ["Y", 0.3231, 0.595, 0.0807], ["Y", 0.2731, 0.9106, 0.5495], ["O", 0.8112, 0.1746, 0.7674], ["Y", 0.8518, 0.4905, 0.9123], ["Zr", 0.616, 0.575, 0.2216], ["O", 0.0597, 0.0095, 0.1817], ["O", 0.0847, 0.1077, 0.4125], ["Zr", 0.9704, 0.2467, 0.3651], ["O", 0.725, 0.6837, 0.5584], ["Zr", 0.1064, 0.6123, 0.8701], ["Y", 0.6669, 0.5083, 0.6744], ["O", 0.5188, 0.6182, 0.7206], ["O", 0.698, 0.3932, 0.8298], ["Y", 0.4817, 0.2965, 0.1985], ["Y", 0.974, 0.9454, 0.335], ["Y", 0.396, 0.5831, 0.5685], ["O", 0.1009, 0.2813, 0.2365], ["Zr", 0.3802, 0.0654, 0.0147], ["O", 0.3396, 0.9623, 0.3658], ["Y", 0.7513, 0.0578, 0.624], ["Y", 0.4189, 0.8569, 0.2063], ["O", 0.0002, 0.6418, 0.4963], ["Y", 0.7772, 0.3529, 0.1603], ["O", 0.7628, 0.0752, 0.0092], ["N", 0.5644, 0.1214, 0.8396], ["Y", 0.9466, 0.11, 0.0605], ["O", 0.7439, 0.8014, 0.0001], ["O", 0.8612, 0.3094, 0.9966], ["O", 0.1961, 0.4686, 0.9514], ["O", 0.6038, 0.1799, 0.5591], ["Y", 0.109, 0.5145, 0.5987], ["Y", 0.713, 0.8326, 0.4074], ["O", 0.8625, 0.9247, 0.5026], ["O", 0.6261, 0.407, 0.2775], ["N", 0.5502, 0.4516, 0.5217], ["O", 0.261, 0.7302, 0.208], ["O", 0.5283, 0.9851, 0.0796], ["Y", 0.6165, 0.7864, 0.6795], ["O", 0.5742, 0.9224, 0.3106], ["Y", 0.2079, 0.305, 0.0526], ["Y", 0.9924, 0.8176, 0.5954], ["N", 0.7215, 0.5432, 0.0837], ["N", 0.2452, 0.5742, 0.7296], ["O", 0.3228, 0.2425, 0.3948], ["O", 0.8059, 0.9102, 0.2484], ["N", 0.7383, 0.6647, 0.3064], ["O", 0.5009, 0.6835, 0.1306], ["O", 0.855, 0.1954, 0.5033], ["O", 0.0735, 0.1774, 0.7033], ["O", 0.1013, 0.1661, 0.9748], ["Y", 0.6801, 0.0541, 0.1937], ["O", 0.6283, 0.2556, 0.0791], ["Y", 0.9242, 0.2961, 0.6756], ["Y", 0.1888, 0.1957, 0.5613], ["O", 0.9923, 0.9248, 0.9395], ["Y", 0.1281, 0.8374, 0.0808], ["N", 0.3336, 0.3237, 0.6762], ["Y", 0.3587, 0.7276, 0.807], ["O", 0.8639, 0.3935, 0.3371], ["O", 0.3374, 0.1817, 0.1442], ["O", 0.0106, 0.7693, 0.2329], ["Y", 0.6992, 0.311, 0.4437], ["O", 0.8572, 0.173, 0.2366], ["O", 0.7643, 0.8969, 0.7615], ["Y", 0.2288, 0.396, 0.3363], ["O", 0.3937, 0.7805, 0.6117], ["O", 0.3548, 0.0849, 0.5943], ["O", 0.5829, 0.1727, 0.3208], ["N", 0.3531, 0.2659, 0.9143], ["Zr", 0.4031, 0.165, 0.7734], ["O", 0.9912, 0.4595, 0.7697], ["N", 0.2385, 0.5528, 0.4533], ["Y", 0.8421, 0.725, 0.1472], ["O", 0.31, 0.0286, 0.8476], ["O", 0.071, 0.3432, 0.4995], ["Y", 0.4496, 0.2953, 0.5313], ["O", 0.1313, 0.9233, 0.6733], ["O", 0.8059, 0.4235, 0.5726], ["Zr", 0.6997, 0.2289, 0.9038], ["O", 0.4282, 0.5586, 0.9193], ["O", 0.1162, 0.8521, 0.4462], ["Y", 0.1433, 0.6933, 0.3528], ["O", 0.5281, 0.81, 0.8601]]}, "structure_after_r2scan": {"lattice_angstrom": [[11.273, 0.296, -0.565], [0.296, 11.444, -0.195], [-0.565, -0.195, 11.541]], "sites_fractional": [["Y", 0.5909, 0.6534, 0.9213], ["O", 0.5976, 0.9321, 0.5314], ["N", 0.219, 0.7317, 0.95], ["Zr", 0.3237, 0.4284, 0.8531], ["Y", 0.8299, 0.565, 0.438], ["Y", 0.2113, 0.0867, 0.2716], ["Y", 0.1072, 0.0323, 0.8276], ["Y", 0.5006, 0.0702, 0.4037], ["O", 0.9829, 0.7283, 0.7562], ["N", 0.3361, 0.43, 0.18], ["O", 0.7554, 0.6414, 0.8208], ["Y", 0.6225, 0.9659, 0.903], ["N", 0.2766, 0.9457, 0.1282], ["Zr", 0.8662, 0.7889, 0.8732], ["N", 0.9637, 0.6712, 0.9849], ["Y", 0.3219, 0.5954, 0.0823], ["Y", 0.279, 0.9165, 0.5434], ["O", 0.8369, 0.1554, 0.7629], ["Y", 0.8663, 0.4946, 0.915], ["Zr", 0.6204, 0.5777, 0.1939], ["O", 0.0502, 0.0007, 0.1894], ["O", 0.0945, 0.1014, 0.4226], ["Zr", 0.9718, 0.2515, 0.3738], ["O", 0.7072, 0.6818, 0.5492], ["Zr", 0.1032, 0.6217, 0.8667], ["Y", 0.6818, 0.5176, 0.6634], ["O", 0.5295, 0.6127, 0.7333], ["O", 0.7408, 0.3828, 0.7969], ["Y", 0.486, 0.2997, 0.1334], ["Y", 0.9746, 0.946, 0.3425], ["Y", 0.3863, 0.5689, 0.5951], ["O", 0.1226, 0.2809, 0.2627], ["Zr", 0.3385, 0.0658, 0.0381], ["O", 0.3398, 0.9611, 0.3756], ["Y", 0.7478, 0.0445, 0.6239], ["Y", 0.4039, 0.84, 0.2298], ["O", 0.9975, 0.6403, 0.4954], ["Y", 0.791, 0.3557, 0.148], ["O", 0.7632, 0.0797, 0.9925], ["N", 0.5716, 0.1482, 0.7927], ["Y", 0.9518, 0.1076, 0.055], ["O", 0.7323, 0.818, 0.9928], ["O", 0.8971, 0.3106, 0.0023], ["O", 0.1874, 0.4762, 0.9602], ["O", 0.6251, 0.1702, 0.5257], ["Y", 0.1051, 0.5062, 0.6004], ["Y", 0.7062, 0.8385, 0.3994], ["O", 0.8638, 0.92, 0.5094], ["O", 0.6272, 0.4134, 0.2511], ["N", 0.537, 0.4319, 0.5335], ["O", 0.2548, 0.716, 0.2214], ["O", 0.5194, 0.0396, 0.0482], ["Y", 0.5895, 0.7911, 0.6603], ["O", 0.569, 0.9361, 0.2843], ["Y", 0.1936, 0.317, 0.0713], ["Y", 0.0059, 0.8083, 0.5969], ["N", 0.7332, 0.5517, 0.0686], ["N", 0.2407, 0.5811, 0.7404], ["O", 0.3552, 0.219, 0.4476], ["O", 0.8016, 0.9115, 0.2526], ["N", 0.7328, 0.6715, 0.2963], ["O", 0.4916, 0.6925, 0.1215], ["O", 0.8587, 0.1993, 0.4863], ["O", 0.0838, 0.1706, 0.7089], ["O", 0.1342, 0.1385, 0.9998], ["Y", 0.6836, 0.0558, 0.1774], ["O", 0.6456, 0.2846, 0.0342], ["Y", 0.9219, 0.2951, 0.6709], ["Y", 0.2003, 0.2027, 0.5763], ["O", 0.9849, 0.9321, 0.9374], ["Y", 0.113, 0.8306, 0.0884], ["N", 0.3311, 0.3158, 0.7078], ["Y", 0.3138, 0.7844, 0.8007], ["O", 0.8726, 0.4015, 0.3291], ["O", 0.3352, 0.1844, 0.1778], ["O", 0.0063, 0.7674, 0.237], ["Y", 0.6841, 0.3138, 0.4221], ["O", 0.8638, 0.1758, 0.2256], ["O", 0.7368, 0.8989, 0.757], ["Y", 0.2879, 0.3773, 0.3494], ["O", 0.3883, 0.7687, 0.6026], ["O", 0.3399, 0.0725, 0.6396], ["O", 0.5894, 0.1852, 0.2825], ["N", 0.3491, 0.2644, 0.9498], ["Zr", 0.3893, 0.16, 0.8026], ["O", 0.9936, 0.4651, 0.766], ["N", 0.2333, 0.5281, 0.4616], ["Y", 0.8343, 0.7313, 0.1434], ["O", 0.3062, 0.0132, 0.8649], ["O", 0.0566, 0.3353, 0.5246], ["Y", 0.4872, 0.2737, 0.6031], ["O", 0.1624, 0.8884, 0.6965], ["O", 0.8034, 0.4256, 0.5535], ["Zr", 0.7164, 0.2296, 0.8809], ["O", 0.4475, 0.5214, 0.9448], ["O", 0.1187, 0.8401, 0.4529], ["Y", 0.1407, 0.675, 0.3565], ["O", 0.5069, 0.822, 0.8419]]}, "run_times": ["r²SCAN and HSE06 on the channel's crystal in our DFT code (8 atoms): 8 s on 16 vCPUs (Intel Xeon).", "melt, quench and vibrations of the glass with PET-MAD, 6 runs (98 atoms): 1,208 to 3,097 s each on 4 vCPUs (AMD EPYC).", "r²SCAN relaxation of the glass in our DFT code, 6 runs (98 atoms): 235 to 694 s each on 16 vCPUs (Intel Xeon).", "levels of the glass in our DFT code, once with HSE06 and twice with dielectric-dependent PBE0, 6 runs (98 atoms): 285 to 454 s each on 16 vCPUs (AMD EPYC, Intel Xeon).", "melt and quench of the insulator on the channel with PET-MAD, 10 runs (277 atoms): 900 to 1,096 s each on 16 vCPUs (AMD EPYC, Intel Xeon).", "r²SCAN relaxation of the stack in our DFT code, 10 runs (373 atoms): 287 to 965 s each on 16 vCPUs (Intel Xeon)."]}